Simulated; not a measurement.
{"formula": "Sr2TiO4", "space_group": "I4/mmm", "property": "point defect", "of": {"defect": "La on Sr's site"}, "method": {"name": "r²SCAN supercell at one k-point, searched from several starting structures in PBEsol, corrected for its size, and set against HSE06's band edges", "program": "VASP 6.6.1, with our DFT code for the band edges and the permittivity, and pydefect 0.10.1 for the correction", "known_error": "Twenty donors' levels were 0.15 eV from measured ones on average, but the seven deeper than 0.1 eV were 0.4 off and the worst 1.4; formation energies were 0.5 eV off for Schottky and Frenkel pairs, nearly all in halides, and a like calculation of neutral oxygen vacancies was 0.8 eV off."}, "notes": ["Charges from +2 to −1 were calculated, in a supercell of 63 atoms whose images lie 10.4 Å apart. There, at one mean-value k-point, away from Γ, VASP relaxed ten defect structures with PBEsol, and then, with r²SCAN, the best at each charge that the defect held. A relaxation stops, often at its first step in the second functional, once it is predicted to gain under 4 meV more in the first or 8 meV in the second, and that gain is counted. One that runs out of steps may have up to 50 meV left. The size correction (after Kumagai and Oba) uses a static permittivity of 19 to 80 by axis.", "O₂ is taken as no richer than at 1000 K and 1 bar, and all else is at 0 K.", "The remaining notes are on the crystal's structure and ground state.", "The gap in r²SCAN is typically 20 to 30% too narrow, by our tests."], "caution": "Some of these results are doubtful; see the notes after them.", "structure": {"cell": {"a": 3.889, "c": 12.584}, "sites": [["Sr", "4e", 0, 0, 0.3547], ["Ti", "2a", 0, 0, 0], ["O", "4c", 0, 0.5, 0], ["O", "4e", 0, 0, 0.1579]], "relaxed_in": "r²SCAN", "starting_structure": "a measured one from the Crystallography Open Database"}, "values": {"host_band_gap_eV": 3.52, "stable_charges": [1, 0], "transition_levels": [{"charges": "+1/0", "above_valence_band_eV": 3.52, "below_conduction_band_eV": 0.0, "kind": "shallow donor"}], "formation_energy_with_fermi_level_at_valence_band_top_eV": {"+2": -3.87, "+1": -4.03, "0": -0.51}, "formation_energy_with_fermi_level_in_mid_gap_eV": -2.27, "growth_for_these_energies": {"favours_the_defect": "most", "chemical_potentials_from_elements_at_0_K_eV": {"La": -0.77, "Sr": -0.38}, "in_equilibrium_with": ["solid La₂O₃ from the Materials Project", "solid Ti₃O from the Materials Project", "solid Sr₂LaTi₂O₇ (structure by analogy)"]}}, "ground_state": {"method": "r²SCAN", "program": "our DFT code", "energy_above_hull_meV_per_atom": 0, "magnetic_order": "none"}, "notes_on_the_results": {"notes": ["Its formation energy is below zero at every Fermi level, so either the crystal takes up this defect in bulk, or a competing phase that would limit it isn't listed.", "Aligned by the mean electrostatic potential, HSE06's valence-band top lies 0.70 eV below r²SCAN's, and its conduction-band bottom 0.41 eV above r²SCAN's, whose gap is 2.41 eV with the supercell's settings. Unless it is said below, a deep level stays put while those edges move, so its depth changes by that edge's shift.", "The level (+1/0) is shallow: no deeper state of its electron was found by a search that began in PBEsol, and a hydrogen-like model with a calculated band mass of 0.66 free-electron masses binds it by under 0.01 eV.", "At a charge of +1, it has 9 O at 2.37 to 2.68 Å, where Sr had 9 O at 2.48 to 2.75 Å.", "Where La has a partly filled d or f shell, its levels are less sure, since r²SCAN misplaces such a shell. At a charge of −1 the extra electrons spread widely from each of the search's usual starting structures that settled in PBEsol, whose conduction band lies too low. So four distorted starting structures were relaxed again at a k-point where that band lies 0.34 eV higher. None gave a settled structure with those electrons localised in the gap. A DX centre isn't ruled out.", "At a charge of +2, where it isn't stable, the last carriers may be the band's own, which only so small a cell holds near the defect. Only the nearest neighbours are listed, so longer bonds may be left out. In such a compound of Ti, HSE06's gap may be too wide as well as too narrow, and the levels' depths err with it. The edges' error also passes into the formation energies of charged states, and of those with a shallow or localised carrier.", "The remaining notes are on the crystal's structure and ground state.", "Learned potentials relaxed some other structures of this formula and put them higher, and DFT didn't calculate them, so one may still be lower."]}, "run_times": {"this_property": ["Our DFT code, r²SCAN single point (7 atoms, 100 k-points): 4 s on 4 vCPUs (Intel Xeon 6975P-C).", "Our DFT code, HSE06 single point with band energies (7 atoms, 147 k-points, bands at 4 k-points): 29 s on 16 vCPUs (AMD EPYC).", "Our DFT code, r²SCAN single point with band energies (7 atoms, 243 k-points, bands at 4 k-points): 5 s on 4 vCPUs (AMD EPYC).", "Our DFT code, r²SCAN DFPT Γ-point phonons, permittivity and Born charges with their ground state (7 atoms, 147 k-points, further k-points of its own for the field's response): 22 s on 4 vCPUs (Intel Xeon 6975P-C).", "pydefect, finite-size charge corrections, 11 runs: 2 to 3 s each on 4 vCPUs (AMD EPYC), summing to 25 s.", "Its runs, timed or not, include those on the perfect crystal, and any on an element, but not those behind its hull of competing phases."]}}